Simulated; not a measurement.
{"material": "amorphous As₁₀Ge₆Te₇₆Se₈", "nominal_atomic_percent": {"As": 10.0, "Ge": 6.0, "Se": 8.0, "Te": 76.0}, "how_its_cells_were_made": "A learned potential (a NEP) cooled 6 melts of about 100 atoms (starting temperature 1200 K) at 0.7 K/ps, under 0.3 GPa, and another, PET-MAD, annealed them. VASP, in r²SCAN+rVV10 without spin, then relaxed each glass's atoms and volume at 0 K. The melts were cooled under a load, which was chosen to bring six trial glasses near their measured densities. So fast a quench leaves more disorder than a real glass has, and the composition may really crystallise or unmix.", "cell": "Number 4 of 6. One cell's values scatter about the glass's.", "atoms_in_the_cell": {"As": 10, "Ge": 6, "Se": 8, "Te": 76}, "structure": {"method": "A learned potential's quench, last relaxed in r²SCAN+rVV10 by our DFT code.", "cubic_cell_side_angstrom": 15.273, "positions_angstrom": {"As": [[8.52, 13.92, 4.09], [13.18, 9.72, 13.2], [8.67, 15.23, 0.47], [10.31, 13.03, 5.65], [1.1, 4.17, 5.14], [14.32, 1.74, 2.86], [11.29, 4.27, 4.58], [6.69, 9.11, 2.26], [1.31, 7.45, 13.64], [9.96, 7.57, 3.17]], "Ge": [[5.26, 6.77, 10.84], [6.85, 9.71, 8.79], [6.32, 9.78, 12.56], [3.45, 10.46, 2.43], [11.25, 6.2, 6.09], [12.83, 5.24, 2.93]], "Se": [[11.25, 8.36, 5.06], [13.22, 3.38, 1.46], [5.6, 10.99, 3.37], [3.64, 8.67, 0.86], [6.98, 7.42, 9.36], [9.08, 9.73, 2.54], [4.33, 8.55, 12.12], [4.85, 9.89, 7.51]], "Te": [[8.51, 1.81, 6.6], [1.68, 7.33, 2.23], [0.36, 0.7, 6.87], [7.41, 2.44, 9.43], [7.05, 11.46, 10.7], [9.57, 2.48, 11.15], [0.63, 13.38, 5.15], [5.88, 11.12, 14.75], [1.47, 2.82, 2.92], [10.84, 9.88, 8.94], [8.83, 9.68, 7.11], [13.19, 3.27, 6.02], [4.35, 7.24, 5.8], [2.16, 15.12, 12.87], [1.27, 5.5, 0.19], [15.12, 9.27, 14.9], [11.37, 0.95, 9.59], [14.97, 6.52, 11.82], [3.78, 2.68, 7.54], [1.78, 1.97, 14.72], [10.04, 5.31, 0.09], [9.48, 5.66, 7.89], [14.76, 10.02, 3.24], [9.41, 1.11, 3.81], [1.92, 9.74, 4.5], [14.39, 8.9, 6.9], [1.5, 10.96, 12.41], [14.76, 0.1, 0.84], [13.94, 2.3, 12.61], [3.6, 1.29, 10.0], [8.43, 13.8, 7.36], [2.23, 12.36, 1.13], [11.31, 13.5, 12.68], [8.24, 8.27, 13.45], [2.05, 12.41, 8.21], [1.94, 6.96, 7.95], [2.92, 12.79, 10.83], [13.32, 5.2, 13.63], [9.96, 13.78, 9.72], [9.64, 10.77, 13.18], [14.91, 6.25, 4.24], [11.52, 10.28, 15.13], [15.03, 15.21, 11.44], [7.67, 4.43, 6.13], [4.35, 5.08, 14.11], [5.24, 13.66, 13.93], [6.53, 5.06, 12.34], [2.64, 14.18, 3.13], [14.54, 10.13, 9.3], [5.87, 1.01, 4.38], [9.03, 12.9, 1.68], [11.82, 15.2, 5.61], [11.6, 7.32, 9.67], [5.63, 5.94, 1.18], [3.34, 5.36, 9.76], [3.67, 0.31, 5.99], [7.09, 3.63, 1.77], [0.63, 2.93, 8.8], [4.55, 12.45, 7.13], [6.74, 7.21, 4.15], [13.53, 14.49, 7.88], [1.65, 8.94, 10.22], [3.67, 4.75, 4.65], [12.08, 7.38, 1.49], [11.13, 0.26, 14.67], [5.24, 15.2, 1.88], [13.48, 3.43, 10.07], [6.08, 0.05, 9.95], [10.82, 6.31, 12.9], [13.45, 6.16, 7.59], [13.96, 12.31, 12.65], [13.52, 12.49, 4.07], [12.41, 14.03, 1.52], [8.32, 3.16, 14.62], [4.47, 2.17, 0.23], [7.68, 14.75, 13.31]]}}, "density": {"method": "The volume that VASP's r²SCAN+rVV10 gave after the learned potential's quench.", "known_error": "It was about 4% under the measured density in 32 chalcogenide glasses and films.", "g_per_cm3": 5.37}, "thermal_conductivity": {"method": "Calculated by the harmonic theory of Allen and Feldman, in r²SCAN+rVV10 without spin, by our plane-wave PAW DFT code. That relaxed the cell's atoms again at its volume, to 0.003 eV/Å, and found its force constants by perturbation theory, at 300 eV and Γ. They were interpolated to 4×4×4 wavevectors. The long-ranged forces of the Born charges are left out in this cell, where the filled and empty levels at that k-point, which may be a defect's, lie within 0.5 eV, and the levels there are smeared by 0.05 eV. A mode's diffusivity sums its couplings to the others by the heat flux, and we gave that sum's delta function a Gaussian's standard deviation of 0.27 meV, which is four spacings of the lower half of the modes. The modes have Bose–Einstein statistics, and the structure is frozen at every temperature. Anharmonicity, the long free paths of sound waves, any electrons' heat and a film's interfaces are left out.", "known_error": "It usually reads low, and it failed its check on changes. For about 35 chalcogenide glasses and films at room temperature, it gave a median of about 0.75 of the measured value, and 0.6 to 1.15 for eight in ten. Most bulk selenides read about 0.7, as did Ge₂Sb₂Te₅, the best-measured film, while one laboratory's films and two Te-rich glasses mostly read high. It followed the changes among bulk Ge–Ga–Se glasses, but among like tellurides it did worse than assuming none. Other temperatures are unchecked, and many such glasses soften or crystallise below 600 K.", "at_300_k_w_per_m_k": 0.133, "along_x_y_and_z_at_300_k_w_per_m_k": [0.142, 0.126, 0.13], "by_temperature_w_per_m_k": {"100 K": 0.126, "150 K": 0.13, "200 K": 0.132, "250 K": 0.132, "300 K": 0.133, "400 K": 0.133, "500 K": 0.133, "600 K": 0.133}}, "run_times": ["r²SCAN+rVV10 relaxation, perturbation theory and Allen–Feldman sums in our DFT code (100 atoms): 3,941 s on 16 vCPUs (AMD EPYC)."]}